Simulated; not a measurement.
{"series": "added HBr (3/2 for each (1×1) cell), on bare (110) faces of the class: compound semiconductor", "what_changes": "the material, and with it the slab's cell and thickness", "about": "These values are gathered from the members' own records, and the series may have further members that aren't given here. A pair of members is compared in the methods that have both. The methods disagree on it if two put it in opposite orders, each by more than any stated margin, and it's otherwise too close to tell if one is within that margin. Signs are counted likewise. A percentage is null where the mean size is within the margin. Agreement between methods doesn't show that they're right.", "quantities": [{"quantity": "the mean energy of HBr(g) → HBr(surface, split or whole), in eV", "methods_and_checks": ["r²SCAN+rVV10, on the lowest structures that a search on learned potentials and DFT's relaxations found. A mean or a change counts from the starting surface. RPBE, rev-vdW-DF2 and HSE06 are single points on the r²SCAN+rVV10 structures and lattice, and of those only rev-vdW-DF2 has dispersion. The cell keeps the untreated lattice, so a modified layer can be strained. Energies have no zero-point, thermal or spin–orbit terms, and none is a barrier. Against measurements, r²SCAN+rVV10 overbound atoms on metals by a mean 12% of their bonds (28% for halogens), where RPBE erred by 5%, and its shifts of levels were off by 38%. Both missed our marks. No binding energy was checked on a semiconductor."], "members": [{"member": "bare GaAs(110), at 6.7 per nm²", "note": "Back bonds broken in the cell: 6. Added atoms that lie beneath a neighbour: 0. Atoms other than H, N, O, S and halogens that lie over 1.2 Å from the starting places that they best match: 3 As (up to 6.6 Å; 3 lifted by over 1.5 Å, and at most 3.3) and 3 Ga (up to 5.0 Å; 3 lifted by over 1.5 Å, and at most 2.6). Still whole: 0 of the 9 HBr. New bonds among the surface's own atoms: 3 As–Ga.", "r²SCAN+rVV10": -1.23, "RPBE": -0.59, "rev-vdW-DF2": -1.02, "HSE06": -0.95}, {"member": "bare InP(110), at 6.1 per nm²", "note": "Back bonds broken in the cell: 3. Added atoms that lie beneath a neighbour: 2. Atoms other than H, N, O, S and halogens that lie over 1.2 Å from the starting places that they best match: 1 In (up to 4.1 Å; 1 lifted by over 1.5 Å, and at most 3.9) and 1 P (up to 2.7 Å; 1 lifted by over 1.5 Å, and at most 2.5). Still whole: 0 of the 9 HBr.", "r²SCAN+rVV10": -1.51, "RPBE": -0.92, "rev-vdW-DF2": -1.34, "HSE06": -1.25}], "agreement": {"margin": 0.03, "all methods": {"on_each_member's_sign": {"agree": 2, "disagree": 0}, "on_each_pair's_order": {"agree": 1, "disagree": 0}}, "RPBE against r²SCAN+rVV10": {"on_each_member's_sign": {"agree": 2, "disagree": 0}, "on_each_pair's_order": {"agree": 1, "disagree": 0}, "mean_difference": 0.615, "mean_absolute_difference_as_percent_of_the_mean_size": 44.9, "mean_absolute_difference_in_changes_between_members_as_percent_of_their_mean_size": 17.9}, "rev-vdW-DF2 against r²SCAN+rVV10": {"on_each_member's_sign": {"agree": 2, "disagree": 0}, "on_each_pair's_order": {"agree": 1, "disagree": 0}, "mean_difference": 0.19, "mean_absolute_difference_as_percent_of_the_mean_size": 13.9, "mean_absolute_difference_in_changes_between_members_as_percent_of_their_mean_size": 14.3}, "HSE06 against r²SCAN+rVV10": {"on_each_member's_sign": {"agree": 2, "disagree": 0}, "on_each_pair's_order": {"agree": 1, "disagree": 0}, "mean_difference": 0.27, "mean_absolute_difference_as_percent_of_the_mean_size": 19.7, "mean_absolute_difference_in_changes_between_members_as_percent_of_their_mean_size": 7.1}}}, {"quantity": "the rise of the vacuum level over the slab's inside, in eV", "methods_and_checks": ["r²SCAN+rVV10, on the lowest structures that a search on learned potentials and DFT's relaxations found. A mean or a change counts from the starting surface. RPBE, rev-vdW-DF2 and HSE06 are single points on the r²SCAN+rVV10 structures and lattice, and of those only rev-vdW-DF2 has dispersion. The cell keeps the untreated lattice, so a modified layer can be strained. Energies have no zero-point, thermal or spin–orbit terms, and none is a barrier. Against measurements, r²SCAN+rVV10 overbound atoms on metals by a mean 12% of their bonds (28% for halogens), where RPBE erred by 5%, and its shifts of levels were off by 38%. Both missed our marks. No binding energy was checked on a semiconductor. A rebuilt layer's shift of levels depends on the structure that its search ended in, which all the methods share. In 76 such layers a second search moved it by a mean 22% (0.24 eV) in r²SCAN+rVV10, and by up to 2 eV, with a change of sign. It moved 78 plain overlayers' shifts by a mean 4%, and seven of those by 0.05 to 0.5 eV."], "members": [{"member": "bare GaAs(110), at 6.7 per nm²", "r²SCAN+rVV10": -0.44, "RPBE": -0.31, "rev-vdW-DF2": -0.33, "HSE06": -0.39}, {"member": "bare InP(110), at 6.1 per nm²", "r²SCAN+rVV10": 1.53, "RPBE": 1.54, "rev-vdW-DF2": 1.48, "HSE06": 1.62}], "agreement": {"margin": 0.03, "all methods": {"on_each_member's_sign": {"agree": 2, "disagree": 0}, "on_each_pair's_order": {"agree": 1, "disagree": 0}}, "RPBE against r²SCAN+rVV10": {"on_each_member's_sign": {"agree": 2, "disagree": 0}, "on_each_pair's_order": {"agree": 1, "disagree": 0}, "mean_difference": 0.07, "mean_absolute_difference_as_percent_of_the_mean_size": 7.1, "mean_absolute_difference_in_changes_between_members_as_percent_of_their_mean_size": 6.1}, "rev-vdW-DF2 against r²SCAN+rVV10": {"on_each_member's_sign": {"agree": 2, "disagree": 0}, "on_each_pair's_order": {"agree": 1, "disagree": 0}, "mean_difference": 0.03, "mean_absolute_difference_as_percent_of_the_mean_size": 8.1, "mean_absolute_difference_in_changes_between_members_as_percent_of_their_mean_size": 8.1}, "HSE06 against r²SCAN+rVV10": {"on_each_member's_sign": {"agree": 2, "disagree": 0}, "on_each_pair's_order": {"agree": 1, "disagree": 0}, "mean_difference": 0.07, "mean_absolute_difference_as_percent_of_the_mean_size": 7.1, "mean_absolute_difference_in_changes_between_members_as_percent_of_their_mean_size": 2.0}}}]}